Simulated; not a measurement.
{"formula": "Cs2BaHgSb2", "space_group": "Pmc2_1", "property": "Mössbauer parameters", "of": {"nucleus": "121Sb"}, "method": {"name": "r²SCAN+rVV10", "program": "dft", "known_error": "In our tests its isomer shifts missed 16 measured ones by 0.5 mm/s on average, and its quadrupole couplings missed 83 measured ones of various elements, three of them Sb's, by 10% in the median."}, "notes": ["The parameters are for atoms at rest. Velocities are for the γ ray of 37.13 keV. The coupling is eQVzz, for the ground level's tabulated quadrupole moment Q of −543 mb (Stone, IAEA, INDC(NDS)-0833, 2021). A site's number counts its element's sites in the structure's order.", "The isomer shift is against InSb, from the density at the nucleus by a straight line that is fitted to the measured shifts of 16 sites. In our tests that line put InSb itself at +0.47 mm/s, and not at zero. How well it ranks similar crystals hasn't been tested.", "Spin–orbit coupling is left out, which can move the gradients at and beside Hg and Sb. In our tests it moved some heavy elements' by next to nothing, and Bi's in Bi₂Se₃ by over half.", "Where the asymmetry is near 1, the signs and Vzz's axis say little.", "The remaining notes are on the crystal's structure and ground state.", "The ground state's two gaps alone don't show whether spin–orbit coupling has inverted the bands."], "caution": "The crystal's structure or ground state is in some doubt; see the notes after the results.", "values": {"sites": {"Sb1": {"isomer_shift_mm_per_s": 0.27, "quadrupole_coupling_mm_per_s": 10.64, "Vzz_1e21_V_per_m2": -24.3, "asymmetry": 0.95, "Vzz_axis": "at 85° to its shortest bond (to Hg)"}, "Sb2": {"isomer_shift_mm_per_s": 0.66, "quadrupole_coupling_mm_per_s": -12.32, "Vzz_1e21_V_per_m2": 28.1, "asymmetry": 0.53, "Vzz_axis": "towards a neighbouring Hg"}}, "mean_isomer_shift_mm_per_s": 0.47}, "structure": {"cell": {"a": 4.964, "b": 10.47, "c": 9.356}, "sites": [["Cs", "2a", 0, 0.166, 0], ["Cs", "2b", 0.5, 0.0797, 0.3173], ["Ba", "2a", 0, 0.4738, 0.3711], ["Hg", "2b", 0.5, 0.3301, 0.6406], ["Sb", "2a", 0, 0.1909, 0.6066], ["Sb", "2b", 0.5, 0.3992, 0.1098]], "relaxed_in": "r²SCAN+rVV10", "starting_structure": "a calculated one, made by putting other elements into a structure from the Materials Project or the Crystallography Open Database and relaxing it with the learned potential PET-OMat"}, "ground_state": {"method": "r²SCAN+rVV10", "program": "dft", "energy_above_hull_meV_per_atom": 26, "magnetic_order": "none"}, "notes_on_the_results": {"notes": ["By Löwdin's projections, Sb1's valence shell holds 1.67 s and 4.01 p electrons, of which the p orbital along the axis of Vzz holds 1.44 electrons, and the two across it 1.28 each on average; Sb2's valence shell holds 1.58 s and 3.99 p electrons, of which the p orbital along the axis of Vzz holds 1.20 electrons, and the two across it 1.40 each on average. These counts move charge from anions to cations, so they compare only between sites with like neighbours, and to about 0.03 electron. In our tests such counts followed large changes of a gradient, but not always those of about 10%. In a few test crystals an s electron was worth about −19 mm/s of shift, and a p electron +1.", "The remaining notes are on the crystal's structure and ground state.", "In r²SCAN+rVV10, a gap as narrow as this crystal's is often half the real one, or less."]}, "run_times": {"this_property": ["r²SCAN+rVV10 single point with electric field gradients (12 atoms, 84 k-points): 68 s on 4 vCPUs (Intel Xeon).", "r²SCAN+rVV10 single point (12 atoms, 84 k-points): 2.2 min on 4 vCPUs (Intel Xeon).", "Together these used 13 vCPU-minutes."]}}